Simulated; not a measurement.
{"property": "capture of carriers at a defect's level", "host": "zinc-blende GaAs", "formula": "GaAs", "space_group": "F-43m", "defect": "Ag on a site of Ga", "symbol": "Ag_Ga", "level": "(0/-1)", "series": ["Capture at the levels of Ag_Ga in zinc-blende GaAs", "Capture at the (0/-1) level of Ag_Ga in zinc-blende GaAs, alone and with a neighbouring defect", "Capture at the (0/-1) level of defects on a site of Ga in zinc-blende GaAs", "Capture at the (0/-1) level of Ag on a cation's site, in several hosts"], "method": "Every value is calculated by DFT, and not measured, in our plane-wave PAW DFT code. Each is under its method's name: the screened hybrid HSE06; DD-r²SCAN, which is r²SCAN with a share of 1/ε∞ = 0.086 of unscreened exact exchange; the middle-range hybrid HISS; or plain r²SCAN, whose gap is too narrow. The cell has 216 sites, on r²SCAN's lattice, with one mean-value k-point and smooth cutoffs centred on 330 eV (HSE06 and HISS) and 420 eV (DD-r²SCAN and r²SCAN). The defect's runs and the band edges take large frozen cores for As. Each charge's start came from a search of many sites, shapes and spins in r²SCAN and HSE06. HSE06 relaxed those starts. To find two states that a downhill path joins, one charge's structure is then given the other charge and relaxed. Each method relaxed both states at those spins, and followed each along the line through the minima, with closed shells kept unpolarised. Lower electronic states were searched for at both minima's structures, and not at the other points. The points take a looser SCF tolerance than the default, which moved a test's energy by under 0.2 meV. Where the carrier leaves its orbital on the defect, the difference of the two curves is extended as a straight line. Levels have Kumagai and Oba's correction (Phys. Rev. B 89, 195205), and count from that method's own band edges. The ions beyond the cell are added, as a second vibration that a point charge displaces, to the relaxation energies, Huang–Rhys factors, light, barriers and cross-sections. Cross-sections follow Alkauskas, Yan and Van de Walle (Phys. Rev. B 90, 075202), on each method's anharmonic curves. All take HSE06's electron–phonon coupling with the bands within 26 meV of the edge, uncorrected for the cell's charge, and a point charge's Sommerfeld factor at HSE06's harmonic mean mass. That analysis is by our own code. There is no spin–orbit coupling, dispersion term, vibrational entropy or narrowing of the gap by vibrations.", "lab_check": {"result": "This kind missed most of the marks that were set before it was compared with measurements. Only its levels passed. The figures are HSE06's, mostly for Si, Ge and GaN, and no gate oxide or silicon nitride was checked.", "levels": "Passed in HSE06 and DD-r²SCAN, and missed in the other two. 55 of 57 were found, and missed by 0.13 eV on average (10% of the gap), and by up to 0.67. DD-r²SCAN's missed by 0.13, HISS's by 0.18 and r²SCAN's by 0.28. Differences within a host missed by 0.14 eV, which is 90% of their mean size, though those over 0.2 eV had the right sign in 93% of pairs. The only three in oxides (Ga₂O₃ and ZnO) were all about 0.4 eV too shallow (34 to 71% of their depth). HSE06's gaps of GaN and AlN are 8% too narrow, and the other hybrids' 5 to 16% too wide. Oxides' gaps may be further off.", "relaxation_energies": "Missed. 20 were too large by 0.17 eV on average (53% of the measured mean), as an offset and not a factor, and the other hybrids' were larger still. In GaN about 0.07 eV of that comes from how the measured ones are defined. Changes within a host were good to 28%, and those over 0.1 eV had the right sign in 96% of pairs. Ten phonon energies were 37% too low, largely as they leave out the ions beyond the cell.", "light": "Missed. All 16 energies were too low, by 0.45 eV on average (17%; DD-r²SCAN's missed by 12% and HISS's by 11%) and by up to 1.3 in ZnO, though changes over 0.2 eV within a host all had the right sign. Ten widths in GaN were within 11% on average, but their order was unreliable.", "cross_sections": "Missed badly. 30 of 44 got a value. The 16 that release under three times their relaxation energy were off by a median factor of 10, and by up to 10⁵. The other 14 were off by a median factor of about 6,000, and by up to 10¹⁰ or more, nearly all too low, as were all 7 at attractive centres.", "barriers": "Missed. The cross-sections' own had a value for only 11, which missed by 0.02 eV on average, or as much as their size. Of the 16 classical barriers on the curves, 8 were under 0.1 eV, and the rest were 0.12 to 2.3 eV. So a high barrier or a small cross-section here doesn't show that the real capture is slow."}, "known_error": "A random sample, of 69 levels of 25 defects, was repeated in HSE06 in a cell about twice as large, at one k-point. In gaps over 2 eV the levels moved by 0.3% of the gap on average, the relaxation energies by 1.5% of their mean and the barriers by 5% of theirs. In narrower gaps those were 1.3%, 7% and 27%, the last mostly in a few cases. Cross-sections typically moved under twofold, but at worst by over 10⁵ (in Ge). By the later, fuller set of those repeats, about one in nine distances between the minima, and one in seven Huang–Rhys factors, moved by 10% or more. Searching 26 crossings in all coordinates changed their barriers by about 20% of their mean, and lowered 5 by over 0.1 eV. In a small cell, VASP's HSE06 repeated 172 sums of the two relaxation energies to 0.3% of their mean in the wider gaps, and to 0.5% in the narrower. In one more it ended in another electronic state, and was 55% higher. A barrier that rests on an extended curve is rough. Searching 47 defects again, with three times the random moves, found a state that was over 0.1 eV lower at 5 of their 154 stable charges (3%), all in oxides.", "definitions": "Q is the mass-weighted distance along the straight line from the higher charge's minimum (x = 0) to the lower's (x = 1). A charge's relaxation energy is its energy at the other's structure above its own minimum. Its phonon energy is from the cell's curvature along Q about that minimum, and its Huang–Rhys factor counts the phonons in its relaxation. A barrier on the curves is the least classical energy at which the two states meet, with the carrier at its band's edge. Tunnelling or a crossing off the line can make a real activation energy far lower, and a repulsive centre's field adds to it. Marcus's is (released − λ)²/4λ, for the mean relaxation energy λ, where the two are within twofold. A capture is inverted if it releases more than the final charge's relaxation energy. Light's energies are vertical ones, between the level and that band's edge. They're given where they lie in the gap and both charges keep the carrier on the defect, and don't show that it glows. A width is at half height, for a Gaussian. It takes one vibration along the line for all those in the cell, and so is narrower than they would give wherever soft and stiff ones both take part. A cross-section is for direct capture by many phonons alone, into one final structure, and is the coefficient over √(3kT/m), with the density-of-states mass. It leaves out capture through excited or hydrogen-like states, other vibrations, Auger capture and light, so a real one can be far larger. The carrier is taken to be in its band, though many oxides trap holes by themselves. A host's atom between the sites, with an empty site beside it, has sometimes just swung aside by about 1 Å, with its bonds whole. A small v is a vacancy.", "notes_with_values_in_HSE06_unless_they_name_another_method": ["Some of these results are doubtful; see the notes after them."], "band_gap_eV": {"HSE06": 1.35, "DD-r²SCAN": 1.35, "HISS": 1.72, "r²SCAN": 0.96}, "level_above_valence_band_eV": {"HSE06": 0.31, "DD-r²SCAN": 0.35, "HISS": 0.38, "r²SCAN": 0.23}, "distance_between_the_minima_u½Å": {"HSE06": 2.05, "DD-r²SCAN": 1.87, "HISS": 2.19, "r²SCAN": 1.72}, "longest_move_of_an_atom_Å": {"HSE06": 0.07, "DD-r²SCAN": 0.06, "HISS": 0.07, "r²SCAN": 0.06}, "part_of_each_relaxation_energy_from_ions_beyond_the_cell_eV": 0.01, "states": [{"charge": 0, "net_spin_μB": 2, "structure_in_HSE06": "One Ag lies on a 4-fold site of Ga, with 4 As at 2.50 to 2.55 Å.", "relaxation_energy_eV": {"HSE06": 0.09, "DD-r²SCAN": 0.08, "HISS": 0.12, "r²SCAN": 0.06}, "phonon_energy_meV": {"HSE06": 12, "DD-r²SCAN": 13, "HISS": 14, "r²SCAN": 12}, "Huang_Rhys_factor": {"HSE06": 6.4, "DD-r²SCAN": 5.5, "HISS": 8.1, "r²SCAN": 4.5}}, {"charge": -1, "net_spin_μB": 1, "structure_in_HSE06": "One Ag lies on a 4-fold site of Ga, with 4 As at 2.51 to 2.53 Å.", "relaxation_energy_eV": {"HSE06": 0.1, "DD-r²SCAN": 0.09, "HISS": 0.13, "r²SCAN": 0.07}, "phonon_energy_meV": {"HSE06": 13, "DD-r²SCAN": 13, "HISS": 15, "r²SCAN": 13}, "Huang_Rhys_factor": {"HSE06": 7.0, "DD-r²SCAN": 5.9, "HISS": 8.5, "r²SCAN": 4.8}}], "electron_capture": {"reaction": "Ag_Ga(0) + e⁻ → Ag_Ga(-1)", "centre": "neutral", "energy_released_eV": {"HSE06": 1.04, "DD-r²SCAN": 1.0, "HISS": 1.34, "r²SCAN": 0.73}, "barrier_rests_on_an_extended_curve_in": "HSE06, DD-r²SCAN, HISS and r²SCAN", "barrier_on_the_curves_eV": {"HSE06": 1.99, "DD-r²SCAN": 2.19, "HISS": 2.37, "r²SCAN": "1.4 to over 2.5, by where the extension begins"}, "Marcus's_barrier_eV": {"HSE06": 2.34, "DD-r²SCAN": 2.49, "HISS": "over 2.5", "r²SCAN": 1.6}, "emitted_light_eV": {"HSE06": 0.94, "DD-r²SCAN": 0.91, "HISS": 1.21, "r²SCAN": 0.65}, "its_width_at_0_K_eV": {"HSE06": 0.1, "HISS": 0.11}, "absorbed_light_that_frees_the_carrier_eV": {"HSE06": 1.13, "DD-r²SCAN": 1.08, "HISS": 1.46, "r²SCAN": 0.79}, "doubts_on_the_cross_section": "In HSE06 the capture releases over three times its relaxation energy, where one vibration gives far too little, and other routes usually take over. The coupling is that of one of several orbitals of nearly the same energy, so the carrier's own may differ.", "direct_multiphonon_cross_section_at_300_K_cm²": {"HSE06": "under 1e-24", "DD-r²SCAN": "under 1e-24", "HISS": "under 1e-24"}, "in_HSE06": {"coupling_eV_per_u½Å": 0.0009, "coupling_taken_at": "Ag_Ga(-1)", "Sommerfeld_factor_at_300_K": 1.0}}, "hole_capture": {"reaction": "Ag_Ga(-1) + h⁺ → Ag_Ga(0)", "centre": "attractive", "energy_released_eV": {"HSE06": 0.31, "DD-r²SCAN": 0.35, "HISS": 0.38, "r²SCAN": 0.23}, "barrier_rests_on_an_extended_curve_in": "HSE06, DD-r²SCAN, HISS and r²SCAN", "barrier_on_the_curves_eV": {"HSE06": 0.17, "DD-r²SCAN": 0.28, "HISS": 0.17, "r²SCAN": 0.13}, "Marcus's_barrier_eV": {"HSE06": 0.12, "DD-r²SCAN": 0.21, "HISS": 0.13, "r²SCAN": 0.1}, "emitted_light_eV": {"HSE06": 0.22, "DD-r²SCAN": 0.27, "HISS": 0.26, "r²SCAN": 0.17}, "its_width_at_0_K_eV": {"HSE06": 0.09, "DD-r²SCAN": 0.08, "HISS": 0.1, "r²SCAN": 0.08}, "absorbed_light_that_frees_the_carrier_eV": {"HSE06": 0.41, "DD-r²SCAN": 0.44, "HISS": 0.51, "r²SCAN": 0.3}, "doubts_on_the_cross_section": "In HSE06 the capture releases over three times its relaxation energy, where one vibration gives far too little, and other routes usually take over. The coupling is that of one of several orbitals of nearly the same energy, so the carrier's own may differ. An attractive centre often captures much faster through its hydrogen-like states.", "direct_multiphonon_cross_section_at_300_K_cm²": {"HSE06": 1.9e-15, "DD-r²SCAN": 1.1e-16, "HISS": 1.2e-15, "r²SCAN": 5.2e-15}, "its_range_among_the_hybrids_in_decades": 1.2, "in_HSE06": {"coupling_eV_per_u½Å": 0.016, "coupling_taken_at": "Ag_Ga(0)", "Sommerfeld_factor_at_300_K": 4.5, "coefficient_at_300_K_cm³_per_s": 2.9e-08, "cross_section_cm²": {"150 K": 3.3e-16, "450 K": 4.9e-15}, "its_activation_energy_near_300_K_eV": 0.07}}, "agreement_between_methods": {"the_level_lies": {"in the gap's lower half": "HSE06, DD-r²SCAN, HISS and r²SCAN"}, "the_lower_barrier_on_the_curves_is": {"the hole's": "HSE06, DD-r²SCAN and HISS"}, "the_electron's_capture_is": {"inverted": "HSE06, DD-r²SCAN, HISS and r²SCAN"}, "the_hole's_capture_is": {"inverted": "HSE06, DD-r²SCAN, HISS and r²SCAN"}, "range_of_λ_among_the_hybrids_as_percent_of_its_mean": 41}, "atoms_in_HSE06": {"orbital_that_takes_the_carrier": "By Löwdin's projections at x = 0.5 and one k-point, which can make like atoms differ, it has 25% on As2 (mostly p), 8% on As4 (mostly p), 8% on Ag1 (mostly d) and 7% on As3 (mostly p), and 18% on the half of the atoms that is furthest from the defect.", "bonds_and_near_distances_that_change_most_Å_from_0_to_-1": ["Ga4–As2 2.446 → 2.409", "As2–Ag1 2.547 → 2.511", "Ga1–As2 2.447 → 2.412", "Ga3–As4 2.446 → 2.414", "As3–Ga2 2.447 → 2.417", "As4–Ag1 2.548 → 2.529"], "columns": "atom | place at x = 0, in Å from the defect's middle | move to x = 1, in Å | moments at x = 0 and 1, in μB | Bader charges likewise", "nearest_atoms": ["Ag1 | 0.00 0.00 0.00 | 0.01 -0.02 0.02 | 0.24 0.14 | 0.06 0.05", "As1 | -1.44 1.44 -1.44 | 0.01 -0.01 0.01 | 0.03 0.01 | -0.73 -0.73", "As2 | -1.41 -1.50 1.50 | -0.03 0.02 -0.03 | 0.25 0.02 | -0.63 -0.73", "As3 | 1.50 -1.50 -1.41 | 0.03 0.06 0.00 | 0.25 0.20 | -0.63 -0.64", "As4 | 1.50 1.41 1.50 | 0.03 0.01 -0.06 | 0.25 0.18 | -0.63 -0.65", "Ga1 | -2.81 -0.01 2.84 | -0.02 -0.06 0.01 | 0.02 0.01 | 0.80 0.81", "Ga2 | 2.84 -0.01 -2.81 | 0.03 -0.01 -0.02 | 0.02 0.01 | 0.80 0.81", "Ga3 | 2.84 2.81 0.01 | 0.03 0.02 0.01 | 0.02 0.01 | 0.80 0.81", "Ga4 | -2.81 -2.85 0.01 | -0.02 -0.01 0.06 | 0.02 0.01 | 0.80 0.81", "Ga5 | 0.03 -2.88 2.88 | -0.06 0.02 -0.02 | 0.01 0.00 | 0.81 0.81"]}, "curves_in_HSE06": {"columns": "x | Q in u½Å | the cell's energy in eV above its own minimum, of Ag_Ga(0) | of Ag_Ga(-1). Brackets mark a point that the curve leaves out, as one charge's electrons are changing their state there or before it, and a dash one that wasn't obtained.", "points": ["-5.81 | -11.93 | 2.584 | –", "-4.23 | -8.67 | 1.392 | –", "-2.76 | -5.67 | 0.600 | –", "-1.36 | -2.79 | 0.144 | (0.260)", "0.00 | 0.00 | 0.000 | 0.086", "0.25 | 0.51 | 0.005 | 0.049", "0.50 | 1.03 | 0.019 | 0.022", "0.75 | 1.54 | 0.042 | 0.005", "1.00 | 2.05 | 0.074 | 0.000", "2.27 | 4.65 | (0.357) | 0.141", "3.62 | 7.43 | (0.873) | 0.600", "5.00 | 10.26 | – | 1.397", "6.47 | 13.28 | – | 2.592"]}, "host_crystal": {"primitive_cell_Å": ["2.8340 -2.8341 0.0000", "-2.8340 0.0000 -2.8340", "2.8340 2.8341 0.0000"], "supercell_matrix": [[3, 6, 3], [3, 0, 3], [3, 0, -3]], "nearest_image_Å": 17, "means_over_directions_in_r²SCAN": {"optical_permittivity": 11.67, "static_permittivity": 13.6, "mean_longitudinal_optical_phonon_meV": 36}, "masses_of_one_band_and_valley_in_HSE06": {"electron": {"density_of_states": 0.061, "harmonic_mean": 0.061}, "hole": {"density_of_states": 0.58, "harmonic_mean": 0.13}}}, "notes_on_the_results": {"notes_with_values_in_HSE06_unless_they_name_another_method": ["In DD-r²SCAN the carrier changes its orbital on the defect between the minima. The curves keep to one orbital, so barriers beyond that change are less sure.", "In r²SCAN the range of the electron's barrier includes an extension from a point at which two orbitals seem to mix, which tends to be too high.", "In r²SCAN the curves leave out one or more points at or between the minima, from where the energy or slope breaks from their trend, so barriers beyond that are less sure.", "In this host bonds that should be equal can come out slightly unequal. "]}, "run_times": ["HSE06 relaxation and search for lower electronic states in our DFT code, 3 runs (216 atoms): 41 to 75 s each on one H100.", "HSE06 in our DFT code: both charges' relaxations, the points of both curves, and the searches for lower electronic states (216 atoms): 462 s on one H100.", "HSE06 relaxation of the perfect supercell, and band edges in the primitive cell, in our DFT code (216 atoms): 11 s on one H200.", "HSE06 electron–phonon couplings with the band edges in our DFT code (216 atoms): 290 s on one H100.", "DD-r²SCAN in our DFT code: both charges' relaxations, the points of both curves, and the searches for lower electronic states (216 atoms): 595 s on one H100.", "DD-r²SCAN relaxation of the perfect supercell, and band edges in the primitive cell, in our DFT code (216 atoms): 17 s on one H200.", "HISS in our DFT code: both charges' relaxations, the points of both curves, and the searches for lower electronic states (216 atoms): 643 s on one H100.", "HISS relaxation of the perfect supercell, and band edges in the primitive cell, in our DFT code (216 atoms): 22 s on one H200.", "r²SCAN in our DFT code: both charges' relaxations, the points of both curves, and the searches for lower electronic states (216 atoms): 3,408 s on 32 vCPUs (AMD EPYC 9755).", "r²SCAN relaxation of the perfect supercell, and band edges in the primitive cell, in our DFT code (216 atoms): 30 s on 32 vCPUs (AMD EPYC)."]}